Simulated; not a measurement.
{"formula": "Mg2Si", "space_group": "Fm-3m", "property": "an insulator's quasiparticle gap, with spin–orbit coupling", "method": {"name": "G₀W₀ with spin–orbit coupling, starting from the crystal as relaxed in r²SCAN", "program": "dft", "run_in": "G₀W₀ from r²SCAN", "as_run": ["G₀W₀ from r²SCAN, by the DFT code, on the structure that r²SCAN relaxed in the DFT code, with the screening's full dependence on frequency and without phonons."], "in_general": "One step of many-body perturbation theory corrects the band edges, usually r²SCAN's. With elements beyond Ni, each then moves as spin–orbit coupling moves it in r²SCAN. Excitons and phonons are left out. On 23 heavy-atom crystals it missed measured gaps by 0.2 eV on average and 0.9 at worst, mostly too wide. Beyond those, CsF's was 0.8 too narrow. Copper's filled d levels make gaps about 1 eV too narrow, probably partly because our basis is incomplete. The DFT code calculates the quasiparticle levels, and r²SCAN's with and without the coupling. Our own scripts extrapolate the first in plane waves and k-points, interpolate them onto the crystal's denser bands, and add the coupling's effect.", "caveats": ["No parameter was fitted to measurement, but r²SCAN is G₀W₀'s usual start here because it came nearest to measured gaps in tests, which may have included this crystal."]}, "notes": ["G₀W₀ from r²SCAN, by the DFT code, on the structure that r²SCAN relaxed in the DFT code, with the screening's full dependence on frequency and without phonons."], "structure": {"cell": {"a": 6.338}, "sites": [["Mg", "8c", 0.25, 0.25, 0.25], ["Si", "4a", 0, 0, 0]], "relaxed_in": "r²SCAN", "starting_structure": "a measured one from the Crystallography Open Database"}, "values": {"band_gap_by_G₀W₀_in_eV": 0.77, "least_direct_gap_by_G₀W₀_in_eV": 2.68, "excess_of_the_least_direct_gap_over_the_band_gap_by_G₀W₀_in_eV": 1.9}, "notes_on_the_results": {"notes": ["Band gap by G₀W₀: 0.77 eV, indirect, from Γ to X. The least direct gap is 2.68 eV, at Γ. No atom is heavy enough for spin–orbit coupling to matter, so it wasn't calculated.", "In r²SCAN, G₀W₀'s two edge states lie 0.44 eV apart. With bare exact exchange in place of r²SCAN's exchange and correlation they would lie 4.5 eV apart, so screening takes back 3.7 eV. The quasiparticles' weights Z are 0.75 at the top and 0.77 at the bottom.", "Convergence: 343 k-points, with the screening and the empty bands cut off at 100 eV, give an unconverged 0.62 eV. Extrapolating the mesh, from 128 and 343 points, changes that by −0.01 eV. Extrapolating the basis, by runs with harder PAW files and cutoffs of up to 600 eV on a coarser mesh, changes it by +0.17 eV. The numerical error is about ±0.07 eV, mostly from the basis."], "on_the_method": {"caveats": ["The numerical error is about ±0.07 eV, mostly from the basis."], "uncertainty_of_the_calculation": {"band gap": "0.07 eV"}}}, "run_times": {"this_calculation": ["G₀W₀@r²SCAN quasiparticle energies with their ground state, 6 runs (3 atoms): from 2 s (2×2×2 k-mesh, 157 bands, 100 eV screening cutoff) to 4.8 min (2×2×2 k-mesh, 2,136 bands, 600 eV screening cutoff) on 4 vCPUs (Intel Xeon), summing to 8.2 min.", "r²SCAN single point with band energies (3 atoms, 7×7×7 k-mesh, bands at 24 k-points): 1 s on 4 vCPUs (Intel Xeon).", "Together these used 33 vCPU-minutes."]}}